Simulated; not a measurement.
{"formula": "Sc3Ni2Zn3", "space_group": "P-62m", "property": "electric field gradients and quadrupole couplings", "method": {"name": "r²SCAN", "program": "our DFT code", "known_error": "In our tests on 74 crystals, 83 quadrupole couplings of various elements lay typically 10% from the measured ones, and within 25% four times in five, though small ones can be far off."}, "notes": ["The gradients are for atoms at rest. Vzz is the tensor's principal value of largest size. A coupling is the size of eQVzz/h, for the isotope's tabulated quadrupole moment Q (Stone, IAEA, INDC(NDS)-0833, 2021).", "The gradient at Ni is less sure than the known error says. In our repeats of gradients over 0.3 × 10²¹ V/m² that passed our other checks, our DFT code's and VASP's sizes differed by over a quarter at 17 of 48 sites of Ni and 12 of 44 of Ir, against 4% of all others."], "caution": "Some of these results are doubtful; see the notes after them.", "values": {"sites": {"Sc": {"Vzz_1e21_V_per_m2": 3.08, "asymmetry": 0.06, "Vzz_axis": "at right angles to c", "isotope": "45Sc", "quadrupole_coupling_size_MHz": 16.4, "highest_NQR_line_MHz": 3.51}, "Ni": {"Vzz_1e21_V_per_m2": 6.73, "asymmetry": 0.0, "isotope": "61Ni", "quadrupole_coupling_size_MHz": 26.4, "highest_NQR_line_MHz": 13.2}, "Zn": {"Vzz_1e21_V_per_m2": 6.31, "asymmetry": 0.66, "isotope": "67Zn", "quadrupole_coupling_size_MHz": 18.6, "highest_NQR_line_MHz": 5.21}}}, "structure": {"cell": {"a": 6.737, "c": 3.35}, "sites": [["Sc", "3f", 0.4157, 0, 0], ["Ni", "2d", "1/3", "2/3", 0.5], ["Zn", "3g", 0.7686, 0, 0.5]], "relaxed_in": "r²SCAN", "starting_structure": "a calculated one from the Alexandria database"}, "ground_state": {"method": "r²SCAN", "program": "our DFT code", "energy_above_hull_meV_per_atom": 45, "magnetic_order": "none"}, "notes_on_the_results": {"notes": ["Among the atoms of Sc, Vzz lies along 3 different directions.", "At Ni and Zn, a coarser mesh of k-points may change the gradient by up to a quarter, or by 0.04 × 10²¹ V/m² where it is small."]}, "run_times": {"this_property": ["Our DFT code, r²SCAN single point with electric field gradients (8 atoms, 3,456 k-points): 26 s on 16 vCPUs (AMD EPYC).", "Our DFT code, r²SCAN single point with electric field gradients (8 atoms, 1,900 k-points): 60 s on 4 vCPUs (AMD EPYC).", "Together these used 11 vCPU-minutes."]}}